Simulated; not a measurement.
{"formula": "CaAg5In7", "space_group": "Imm2", "property": "relaxed structure and formation energy", "method": {"name": "r²SCAN", "program": "dft", "known_error": "On alloys and other crystals with few anions or none in our tests, it missed measured formation enthalpies by 0.05 eV per atom and volumes by 1.5% on average. Its competing phases and elements may have used any of our builds. Put on one zero, their energies agreed within 0.13 meV per atom in nine of ten, but about one magnetic run in fifty ended in another state."}, "notes": ["A learned potential took the relaxation's first steps, and DFT finished it. No distortion of lower symmetry was looked for, except any that an order of spins or orbitals brings, so the crystal may be unstable against one.", "The hull is built from a list of measured and predicted phases of these elements, in the same method. Most of those were relaxed by a learned potential and then loosely by DFT, which in a few left the potential's cell as it was.", "In our tests the cohesive energies of 22 transition metals missed by 0.4 eV per atom on average, and a compound carries its elements' errors in proportion.", "The states at the Fermi level are averaged over about 0.1 eV.", "A label such as Ag1 counts that element's sites, in the structure's order.", "The formation energy is relative to fcc Ca, fcc Ag and tetragonal In.", "Our list of phases has no other structure of this formula, so none was compared."], "values": {"formation_energy_eV_per_atom": -0.17, "energy_above_hull_meV_per_atom": 20, "cohesive_energy_eV_per_atom": 2.73, "band_gap_eV": 0.0, "states_at_fermi_level_per_eV_per_atom": 0.29, "unenhanced_sommerfeld_coefficient_mJ_per_K2_per_mol_of_atoms": 0.69, "density_g_per_cm3": 8.08, "volume_Å3_per_atom": 21.86, "magnetic_order": "none", "dimensions_of_bonding": 3, "is_polar": true, "nearest_neighbours_Å": {"Ag–In": 2.85, "Ag–Ag": 2.89, "In–In": 2.99, "Ca–In": 3.38}, "neighbours": {"Ca": "10 In at 3.38 to 3.69 Å and 10 Ag (2 at 3.67 and 8 at 3.78 Å)", "Ag1": "4 Ag at 2.89 Å, 6 In (2 at 2.91, 2 at 3.04 and 2 at 3.15 Å) and 2 Ca at 3.67 Å [distorted icosahedron]", "Ag2": "7 In at 2.85 to 3.07 Å, 3 Ag (1 at 2.89, 1 at 2.90 and 1 at 2.95 Å) and 2 Ca at 3.78 Å [icosahedron]", "In1": "9 In at 2.99 to 3.65 Å, 4 Ag at 3.06 Å and 1 Ca at 3.43 Å", "In2": "7 In (1 at 2.99, 2 at 3.38 and 4 at 3.61 Å), 6 Ag (4 at 3.01 and 2 at 3.15 Å) and 1 Ca at 3.38 Å", "In3": "4 Ag at 2.89 Å, 6 In (2 at 3.04, 2 at 3.14 and 2 at 3.16 Å) and 2 Ca at 3.69 Å [distorted icosahedron]", "In4": "5 Ag (2 at 2.85, 1 at 2.91 and 2 at 2.94 Å), 5 In at 3.04 to 3.38 Å and 2 Ca at 3.53 Å", "In5": "5 Ag (2 at 2.93, 1 at 3.04 and 2 at 3.07 Å), 8 In at 3.10 to 3.65 Å and 1 Ca at 3.41 Å"}, "lowest_mixture_of_other_formulas": [{"formula": "CaAg6In6", "space_group": "Immm", "share_of_atoms": 0.625, "formation_energy_eV_per_atom": -0.192, "structure_is_from": "Alexandria"}, {"formula": "AgIn2", "space_group": "Fm-3m", "share_of_atoms": 0.288, "formation_energy_eV_per_atom": -0.066, "structure_is_by_analogy": true}, {"formula": "CaIn2", "space_group": "P6_3/mmc", "share_of_atoms": 0.086, "formation_energy_eV_per_atom": -0.594, "structure_is_from": "the Materials Project"}], "energy_above_that_mixture_meV_per_atom": 20}, "structure": {"cell": {"a": 5.849, "b": 9.913, "c": 9.801}, "sites": [["Ca", "2a", 0, 0, 0], ["Ag", "2b", 0, 0.5, 0.2741], ["Ag", "8e", 0.2482, 0.2492, 0.7485], ["In", "2a", 0, 0, 0.3503], ["In", "2a", 0, 0, 0.6554], ["In", "2b", 0, 0.5, 0.729], ["In", "4d", 0, 0.301, 0.4928], ["In", "4d", 0, 0.3436, 0.0075]], "relaxed_in": "r²SCAN", "before_relaxation": {"source": "a calculated one from the Alexandria database", "space_group": "Imm2", "cell": {"a": 5.863, "b": 10.101, "c": 9.904}, "sites": [["Ca", "2a", 0, 0, 0], ["Ag", "2b", 0, 0.5, 0.2764], ["Ag", "8e", 0.2484, 0.2491, 0.7485], ["In", "2a", 0, 0, 0.3525], ["In", "2a", 0, 0, 0.6567], ["In", "2b", 0, 0.5, 0.728], ["In", "4d", 0, 0.3026, 0.4931], ["In", "4d", 0, 0.3444, 0.0076]]}}, "notes_on_the_results": {"notes": ["The AgIn₂ in the mixture lies 19 meV per atom below a measured form, which is in space group I4/mcm (COD 1509415).", "The relaxed crystal is itself among the listed phases, one from Alexandria.", "No lower state came from starting with parallel spins."]}, "run_times": {"relaxation_and_ground_state": ["The learned potential PET-MAD, first guess at the structure, which DFT may not use (13 atoms): 10 s on 4 vCPUs (AMD EPYC).", "r²SCAN single point, 4 runs (13 atoms): from 11 s (108 k-points, light settings) to 23 s (108 k-points, spin-polarised, light settings) on 4 vCPUs (AMD EPYC), summing to 66 s.", "r²SCAN single point (13 atoms, 320 k-points): 18 s on 16 vCPUs (AMD EPYC).", "r²SCAN relaxation (13 atoms, 160 k-points, 4 steps): 20 s on 16 vCPUs (AMD EPYC).", "r²SCAN single point with band energies (13 atoms, 160 k-points, bands at 136 k-points): 26 s on 16 vCPUs (AMD EPYC).", "Together these used 22 vCPU-minutes."]}}